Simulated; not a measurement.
{"formula": "NaTl2AsF6", "space_group": "Fm-3m", "property": "spin–orbit splittings at the band edges", "method": {"name": "r²SCAN with spin–orbit coupling", "program": "dft", "known_error": "In our tests on 11 semiconductors with no atom heavier than tellurium, r²SCAN's split-off energies were typically 5% under the measured ones (in Carrier and Wei, arXiv:cond-mat/0403409), while its gaps are usually too narrow, and its spin splittings have had only one test against measurement (Sakano et al., arXiv:1205.3005)."}, "notes": ["The bands, and so the gap, were made self-consistent with spin–orbit coupling, with no atom moved.", "The crystal has an inversion, which with time reversal keeps every level twofold, so no band's spins are split.", "The remaining notes are on the crystal's structure and ground state.", "Without spin–orbit coupling, the gap in r²SCAN of a halide of Tl or Pb is typically about 10% too narrow.", "With spin–orbit coupling a gap in r²SCAN is usually too narrow, so it needn't be nearer the real one than the gap without."], "structure": {"cell": {"a": 8.632}, "sites": [["Na", "4a", 0, 0, 0], ["Tl", "8c", 0.25, 0.25, 0.25], ["As", "4b", 0.5, 0.5, 0.5], ["F", "24e", 0.2617, 0, 0]], "relaxed_in": "r²SCAN", "starting_structure": "a calculated one from the Open Quantum Materials Database"}, "values": {"r²SCAN_gap_without_the_coupling_eV": 4.02, "r²SCAN_gap_with_the_coupling_eV": 3.74, "valence_top_at": "W", "conduction_bottom_at": "X", "valence_spin_splitting_meV": 0, "valence_spin_splitting_coefficient_α_eV_Å": 0, "conduction_spin_splitting_meV": 0, "conduction_spin_splitting_coefficient_α_eV_Å": 0}, "ground_state": {"method": "r²SCAN", "program": "dft", "energy_above_hull_meV_per_atom": 53, "magnetic_order": "none"}, "notes_on_the_results": {"notes": ["Without the coupling, neither edge is a threefold level that lies clear of the other bands, so no split-off energy is given.", "The remaining notes are on the crystal's structure and ground state.", "The crystal's relaxation began in space group R-3 with 10 atoms in the primitive cell, and ended within 0.03 Å of the higher symmetry of space group Fm-3m."]}, "run_times": {"this_property": ["r²SCAN+SOC single point with band energies (10 atoms, 4×4×4 k-mesh, with a search for the band edges over many further k-points): 6 s on 16 vCPUs (AMD EPYC)."]}}